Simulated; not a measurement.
{"formula": "CaPdF4", "space_group": "I4/mcm", "property": "refractive index and optical absorption", "method": {"name": "r²SCAN by independent particles, moved to HSE06's gap, without excitons, local fields, phonons or spin–orbit coupling", "program": "dft", "known_error": "In our tests on 54 crystals with direct gaps over 1.2 eV, it missed the refractive index measured below the gap by 3% on average, while Abbe numbers were about a quarter too high, and absorption near the edge was often only half the measured."}, "notes": ["If this gap lies between the filled and the empty d levels of Pd, excitations within that shell can absorb light far below it.", "The onsets share the error of HSE06's gap. We have no test on such crystals, and in our tests on nine compounds of Pd, Pt or Ir without moments, none an oxide, fluoride or chloride, HSE06 missed the measured gap by 0.3 eV on average, either way.", "Coordinates of k are in the reciprocal axes of the conventional cell.", "The remaining notes are on the crystal's structure and ground state.", "In our tests on compounds of Rh, Ir, Pd, Pt or Au with oxygen or a halogen, the gap in r²SCAN was typically 30 to 50% narrower than HSE06's, which may itself be too wide."], "caution": "Some of these results are doubtful; see the notes after them.", "structure": {"cell": {"a": 5.529, "c": 10.527}, "sites": [["Ca", "4a", 0, 0, 0.25], ["Pd", "4d", 0, 0.5, 0], ["F", "16l", 0.1766, 0.6766, 0.136]], "relaxed_in": "r²SCAN", "starting_structure": "a calculated one from the Materials Project"}, "values": {"refractive_index_at_long_wavelengths": 1.63, "electronic_permittivity": 2.65, "refractive_index_at_589_nm": 1.65, "refractive_index_at_589_nm_by_polarisation": {"across c": 1.62, "along c": 1.69}, "birefringence_at_long_wavelengths": 0.064, "birefringence_at_589_nm": 0.072, "abbe_number": 43, "onset_of_direct_absorption_at_1_per_μm_eV": 3.67, "onset_above_band_gap_eV": 0.24, "onset_of_direct_absorption_at_10_per_μm_eV": 7.05, "direct_absorption_at_589_nm_per_μm": 0, "efficiency_of_an_ideal_solar_cell_0.5_μm_thick_by_direct_absorption_percent": 0.7}, "ground_state": {"method": "r²SCAN", "program": "dft", "energy_above_hull_meV_per_atom": 8, "magnetic_order": "none"}, "notes_on_the_results": {"notes": ["Every transition is moved up by 1.95 eV, which makes the least direct gap 3.43 eV, as in HSE06. That is also its band gap.", "The transition across r²SCAN's least direct gap, at the zone-boundary point k = (0.5, 0.5, 0), is forbidden or nearly so: its Kane energy 2|p|²/m is under 0.01 eV. No transition at that point up to 3.0 eV higher has a mean Kane energy of 1 eV.", "The polarisations' onsets lie close together: their spread, from where one reaches 1 per μm to where all do, is 0.07 eV.", "Up to 10 eV, the mean ε₂, smoothed, has peaks of 0.28 at 3.8 eV, 0.20 at 4.3 eV and 4.8 at 8.1 eV.", "The shift exceeds the gap that it corrects, so the strength of the absorption near the edge is uncertain.", "The remaining notes are on the crystal's structure and ground state.", "Learned potentials relaxed some other structures of this formula and put them higher, and DFT didn't calculate them, so one may still be lower."]}, "run_times": {"this_property": ["HSE06 single point with band energies (12 atoms, 5×5×5 k-mesh, bands at 2 k-points): 58 s on 16 vCPUs (AMD EPYC).", "r²SCAN single point with independent-particle optics, 2 runs (12 atoms, 5×5×5 k-mesh): 16 s (1 k-point for the optics, 36 empty bands) and 2.7 min (56 empty bands) on 4 vCPUs (AMD EPYC).", "Together these used 27 vCPU-minutes."]}}